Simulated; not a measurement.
{"formula": "KMgRhCl6", "space_group": "P312", "property": "refractive index and optical absorption", "method": {"name": "r²SCAN+rVV10 by independent particles, moved to HSE06's gap, without excitons, local fields, phonons or spin–orbit coupling", "program": "dft", "known_error": "In our tests on 54 crystals with direct gaps over 1.2 eV, it missed the refractive index measured below the gap by 3% on average, while Abbe numbers were about a quarter too high, and absorption near the edge was often only half the measured."}, "notes": ["If this gap lies between the filled and the empty d levels of Rh, excitations within that shell can absorb light far below it.", "The onsets share the error of HSE06's gap. In our tests on 13 compounds of Ru, Rh or Os without moments, to which it gave under 2.3 eV, HSE06's gap was always wider than the measured one, by 0.35 eV on average.", "Coordinates of k are in the reciprocal axes of the conventional cell.", "The remaining notes are on the crystal's structure and ground state.", "In our tests on compounds of Rh, Ir, Pd, Pt or Au with oxygen or a halogen, the gap in r²SCAN+rVV10 was typically 30 to 50% narrower than HSE06's, which may itself be too wide."], "structure": {"cell": {"a": 6.245, "c": 6.876}, "sites": [["K", "1a", 0, 0, 0], ["Mg", "1d", "1/3", "2/3", 0.5], ["Rh", "1f", "2/3", "1/3", 0.5], ["Cl", "6l", 0.3708, 0.0166, 0.3019]], "relaxed_in": "r²SCAN+rVV10", "starting_structure": "a calculated one from the Alexandria database"}, "values": {"refractive_index_at_long_wavelengths": 1.81, "electronic_permittivity": 3.27, "refractive_index_at_589_nm": 1.86, "refractive_index_at_589_nm_by_polarisation": {"across c": 1.88, "along c": 1.83}, "birefringence_at_long_wavelengths": 0.038, "birefringence_at_589_nm": 0.049, "abbe_number": 21, "onset_of_direct_absorption_at_1_per_μm_eV": 3.64, "onset_above_band_gap_eV": 0.06, "onset_of_direct_absorption_at_10_per_μm_eV": 3.73, "direct_absorption_at_589_nm_per_μm": 0, "efficiency_of_an_ideal_solar_cell_0.5_μm_thick_by_direct_absorption_percent": 0.7}, "ground_state": {"method": "r²SCAN+rVV10", "program": "dft", "energy_above_hull_meV_per_atom": 25, "magnetic_order": "none"}, "notes_on_the_results": {"notes": ["Every transition is moved up by 1.34 eV, which makes the least direct gap 3.63 eV, as in HSE06. The band gap in HSE06 is 3.58 eV, and without phonons nothing is absorbed between the two.", "The transition across r²SCAN+rVV10's least direct gap, at a point near k = (0.29, 0.29, 0.22), is forbidden or nearly so: its Kane energy 2|p|²/m is under 0.01 eV. The first transition at that point whose mean Kane energy is 1 eV or more lies 2.99 eV higher. But absorption is strong just above that gap, so the transition across the least direct gap doesn't describe the edge.", "Up to 11 eV, the mean ε₂, smoothed by 0.1 eV, has 5 peaks, of which the lowest in energy and the most prominent are 1.3 at 3.8 eV, 2.5 at 5.0 eV, 5.4 at 5.5 eV and 5.7 at 6.8 eV."]}, "run_times": {"this_property": ["HSE06 single point with band energies (9 atoms, 4×4×4 k-mesh, bands at 3 k-points): 44 s on 16 vCPUs (Intel Xeon).", "r²SCAN+rVV10 single point with independent-particle optics (9 atoms, 81 k-points, 87 bands, k·p interpolation between the k-points): 55 s on 4 vCPUs (Intel Xeon).", "r²SCAN+rVV10 single point with independent-particle optics (9 atoms, 81 k-points, 1 k-point for the optics, 22 empty bands): 29 s on 4 vCPUs (Intel Xeon).", "Together these used 17 vCPU-minutes."]}}